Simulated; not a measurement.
{"formula": "RbLiZrBr6", "space_group": "P-31c", "property": "spin–orbit splittings at the band edges", "method": {"name": "r²SCAN with spin–orbit coupling", "program": "dft", "known_error": "In our tests on 11 semiconductors with no atom heavier than tellurium, r²SCAN's split-off energies were typically 5% under the measured ones (in Carrier and Wei, arXiv:cond-mat/0403409), while its gaps are usually too narrow, and its spin splittings have had only one test against measurement (Sakano et al., arXiv:1205.3005)."}, "notes": ["The bands, and so the gap, were made self-consistent with spin–orbit coupling, with no atom moved.", "The crystal has an inversion, which with time reversal keeps every level twofold, so no band's spins are split.", "The remaining notes are on the crystal's structure and ground state.", "The gap of a halide in r²SCAN+rVV10 is typically 25 to 35% too narrow, by our tests."], "structure": {"cell": {"a": 6.919, "c": 14.867}, "sites": [["Rb", "2b", 0, 0, 0], ["Li", "2c", "1/3", "2/3", 0.25], ["Zr", "2d", "2/3", "1/3", 0.25], ["Br", "12i", 0.0085, 0.3738, 0.6472]], "relaxed_in": "r²SCAN+rVV10", "starting_structure": "a calculated one from the Alexandria database"}, "values": {"r²SCAN_gap_without_the_coupling_eV": 3.35, "r²SCAN_gap_with_the_coupling_eV": 3.19, "valence_top_at": "Γ", "conduction_bottom_at": "Γ", "valence_spin_splitting_meV": 0, "valence_spin_splitting_coefficient_α_eV_Å": 0, "conduction_spin_splitting_meV": 0, "conduction_spin_splitting_coefficient_α_eV_Å": 0}, "ground_state": {"method": "r²SCAN+rVV10", "program": "dft", "energy_above_hull_meV_per_atom": 46, "magnetic_order": "none"}, "notes_on_the_results": {"notes": ["Without the coupling, neither edge is a threefold level that lies clear of the other bands, so no split-off energy is given."]}, "run_times": {"this_property": ["r²SCAN single point, 2 runs (18 atoms): 14 s (32 k-points) and 23 s (75 k-points) on 4 vCPUs (Intel Xeon).", "r²SCAN single point with band energies (18 atoms, 32 k-points, bands at 28 k-points): 13 s on 16 vCPUs (Intel Xeon).", "r²SCAN single point with band energies (18 atoms, 32 k-points, bands at 11 k-points): 33 s on 4 vCPUs (Intel Xeon).", "r²SCAN+SOC single point with band energies (18 atoms, 32 k-points, with a search for the band edges over many further k-points): 17 s on 16 vCPUs (Intel Xeon).", "Together these used 13 vCPU-minutes."]}}